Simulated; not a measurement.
{"formula": "KBr", "space_group": "Fm-3m", "property": "an insulator's quasiparticle gap, as photoemission measures it", "method": {"name": "G₀W₀, starting from the crystal as relaxed in r²SCAN+rVV10", "program": "dft", "settings": {"start": "PBE"}, "as_run": ["G₀W₀ from PBE, by the DFT code, on the structure that r²SCAN+rVV10 relaxed in the DFT code, with the screening's full dependence on frequency and without spin–orbit coupling or phonons."], "by_quantity": ["band gap, least direct gap: G₀W₀ from PBE"], "in_general": "One step of many-body perturbation theory corrects a starting functional's band edges for screened exchange and correlation. Excitons, phonons and spin–orbit coupling, which usually lower absorption edges, are left out. Started from r²SCAN it averaged 0.1 eV above 24 simple solids' measured gaps, and started from HSE06 0.3, scattering by 0.2. From r²SCAN, shallow filled d levels left gaps too narrow, by 1.4 eV in CuCl and 0.5 in ZnO, probably partly because our basis is incomplete. The DFT code calculates the quasiparticle levels. Our own scripts extrapolate them in plane waves and k-points, interpolate the corrections onto the crystal's denser bands, and for heavy atoms may estimate spin–orbit coupling from its effect in r²SCAN.", "caveats": ["One step of GW depends on its start. From PBE it usually leaves gaps too narrow, most with shallow filled d levels, or where it more than doubles PBE's gap."]}, "notes": ["G₀W₀ from PBE, by the DFT code, on the structure that r²SCAN+rVV10 relaxed in the DFT code, with the screening's full dependence on frequency and without spin–orbit coupling or phonons."], "values": {"band_gap_by_G₀W₀_from_PBE_in_eV": 7.26, "least_direct_gap_by_G₀W₀_from_PBE_in_eV": 7.26, "excess_of_the_least_direct_gap_over_the_band_gap_by_G₀W₀_from_PBE_in_eV": 0}, "structure": {"cell": {"a": 6.54}, "sites": [["K", "4a", 0, 0, 0], ["Br", "4b", 0.5, 0.5, 0.5]], "relaxed_in": "r²SCAN+rVV10", "starting_structure": "a measured one from the Crystallography Open Database"}, "notes_on_the_results": {"notes": ["Band gap by G₀W₀: 7.26 eV, direct, at Γ.", "In PBE, G₀W₀'s two edge states lie 4.51 eV apart. With bare exact exchange in place of PBE's exchange and correlation they would lie 12.0 eV apart, so screening takes back 4.8 eV. The quasiparticles' weights Z are 0.81 at the top and 0.86 at the bottom.", "Convergence: 64 k-points, with the screening and the empty bands cut off at 100 eV, give an unconverged 6.97 eV. Extrapolating the mesh, from 27 and 64 points, changes that by 0.00 eV. Extrapolating the basis, by runs with harder PAW files and cutoffs of up to 400 eV on a coarser mesh, and by a remainder that is fitted to higher cutoffs in small cells, changes it by +0.30 eV. The numerical error is about ±0.06 eV, mostly from the basis.", "Spin–orbit coupling narrows r²SCAN's gap by 0.16 eV."], "on_the_method": {"caveats": ["The numerical error is about ±0.06 eV, mostly from the basis."], "uncertainty_of_the_calculation": {"band gap": "0.06 eV"}}}, "run_times": {"this_calculation": ["G₀W₀@PBE quasiparticle energies with their ground state, 6 runs (2 atoms): from 2 s (3×3×3 k-mesh, 167 bands, 100 eV screening cutoff) to 66 s (2×2×2 k-mesh, 1,283 bands, 400 eV screening cutoff) on 4 vCPUs (AMD EPYC), summing to 92 s.", "r²SCAN+rVV10 single point with band energies (2 atoms, 5×5×5 k-mesh, bands at 7 k-points): 2 s on 4 vCPUs (Intel Xeon).", "r²SCAN single point, 2 runs (2 atoms): 1 s (5×5×5 k-mesh) and 2 s (8×8×8 k-mesh) on 4 vCPUs (Intel Xeon).", "r²SCAN single point with band energies, 2 runs (2 atoms, 5×5×5 k-mesh): 1 s (bands at 47 k-points) and 1 s (bands at 2 k-points) on 4 vCPUs (Intel Xeon).", "r²SCAN+SOC single point with band energies (2 atoms, 5×5×5 k-mesh, with a search for the band edges over many further k-points): 4 s on 4 vCPUs (Intel Xeon).", "Together these used 6.9 vCPU-minutes."]}}